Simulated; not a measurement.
{"formula": "AuPClF3", "space_group": "Pnma", "property": "electric field gradients and quadrupole couplings", "method": {"name": "r²SCAN+rVV10", "program": "dft", "known_error": "These runs use's own PAW data, which differ from the ground state's."}, "notes": ["The gradients are for atoms at rest. Vzz is the tensor's principal value of largest size. A coupling is the size of eQVzz/h, for the isotope's tabulated quadrupole moment Q (Stone, IAEA, INDC(NDS)-0833, 2021). A site's number counts its element's sites in the structure's order.", "Spin–orbit coupling is left out, which can move the gradients at and beside Au. In our tests it moved some heavy elements' by next to nothing, and Bi's in Bi₂Se₃ by over half.", "The remaining notes are on the crystal's structure and ground state.", "In a crystal of molecules, the gap in r²SCAN+rVV10 was typically 35 to 45% narrower than by G₀W₀ in our tests.", "With spin–orbit coupling a gap in r²SCAN+rVV10 is usually too narrow, so it needn't be nearer the real one than the gap without."], "structure": {"cell": {"a": 17.828, "b": 5.348, "c": 4.513}, "sites": [["Au", "4c", 0.0314, 0.25, 0.1442], ["P", "4c", 0.1475, 0.25, -0.0056], ["Cl", "4c", 0.4172, 0.25, 0.1179], ["F", "4c", 0.1703, 0.25, 0.6653], ["F", "8d", 0.1959, 0.0299, 0.105]], "relaxed_in": "r²SCAN+rVV10", "starting_structure": "a measured one from the Crystallography Open Database"}, "values": {"sites": {"Au": {"Vzz_1e21_V_per_m2": -53.8, "asymmetry": 0.1, "Vzz_axis": "along its bonds to Cl and P", "isotope": "197Au", "quadrupole_coupling_size_MHz": 711, "highest_NQR_line_MHz": 356}, "P": {"Vzz_1e21_V_per_m2": -12.6, "asymmetry": 0.01}, "Cl": {"Vzz_1e21_V_per_m2": 15.9, "asymmetry": 0.02, "isotope": "35Cl", "quadrupole_coupling_size_MHz": 31.4, "highest_NQR_line_MHz": 15.7}, "F1": {"Vzz_1e21_V_per_m2": 17.1, "asymmetry": 0.01}, "F2": {"Vzz_1e21_V_per_m2": 16.7, "asymmetry": 0.07}}}, "ground_state": {"method": "r²SCAN+rVV10", "program": "dft", "energy_above_hull_meV_per_atom": 0, "magnetic_order": "none"}, "notes_on_the_results": {"notes": ["Among the atoms of Au, Vzz lies along 2 different directions.", "By Löwdin's projections in the DFT code, Au's d orbitals hold 9.61 electrons, and dxy + dx²−y² − (dxz + dyz)/2 − dz² is +0.28, with z along the axis of Vzz. These counts move charge from anions to cations, so they compare only between sites with like neighbours, and to about 0.03 electron. A positive imbalance makes Vzz more positive, but uneven p orbitals, which aren't counted, often outweigh it.", "The gradient at Au is less sure than the known error says. Those of linear gold(I) were 11 to 38% too small, and those of square-planar gold(III) up to 1.9 mm/s off, most of all where the measured one is near zero.", "The remaining notes are on the crystal's structure and ground state.", "Its volume ends 7% smaller than in the measured structure from which it began. The calculation leaves out thermal and zero-point expansion."]}, "run_times": {"this_property": ["r²SCAN+rVV10 single point with electric field gradients (24 atoms, 96 k-points): 58 s on 4 vCPUs (Intel Xeon).", "r²SCAN+rVV10 single point (24 atoms, 96 k-points): 21 s on 16 vCPUs (AMD EPYC).", "Together these used 9.5 vCPU-minutes."]}}